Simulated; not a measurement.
{"formula": "CaCN2", "space_group": "R-3m", "property": "vacancy", "of": {"defect": "C vacancy", "charge": 0}, "method": {"name": "r²SCAN supercell, relaxed in a fixed cell", "program": "dft", "known_error": "In 25 pure metals the vacancy's energy was 0.3 eV from the measured one on average and up to 1.1 eV off, and five vacancies other than O's in compounds with a gap were 0.2 to 1.1 eV too low; no alloy or metallic compound was checked, and of magnetic compounds only two oxides, whose O vacancies were 0.3 and 0.9 eV too high."}, "notes": ["It is in a supercell of 60 atoms that repeats every 10.1 Å.", "In the compound the chemical potential of C is at most its element's, and wherever it is lower, the vacancy costs less by as much.", "Only the neutral defect was calculated, though in a crystal with a gap a charged one may cost less.", "The remaining notes are on the crystal's structure and ground state.", "The gap in r²SCAN is typically 20 to 30% too narrow, by our tests."], "caution": "Some of these results are doubtful; see the notes after them.", "structure": {"cell": {"a": 3.683, "c": 14.795}, "sites": [["Ca", "3a", 0, 0, 0], ["C", "3b", 0, 0, 0.5], ["N", "6c", 0, 0, 0.417]], "relaxed_in": "r²SCAN", "starting_structure": "a measured one from the Crystallography Open Database"}, "values": {"formation_energy_with_its_atom_put_in_its_element_eV": 3.46, "the_same_with_no_atom_moved_eV": 9.08, "element_as": "graphite (space group P6_3/mmc)", "change_of_net_moment_muB": 2.0}, "ground_state": {"method": "r²SCAN", "program": "dft", "energy_above_hull_meV_per_atom": 0, "magnetic_order": "none"}, "notes_on_the_results": {"notes": ["Those differ slightly, which adds to the error of any difference between the runs, and can by itself fail a check.", "Relaxing moves the nearest atoms: 2 N by 0.59 Å inwards. The only distance that shortens by 0.4 Å or more, to under 3.6 Å, is N–N, from 2.45 to 1.28 Å.", "The crystal's gap in r²SCAN is 3.99 eV, and the vacancy leaves 2.0 electrons in it, about 2.2 eV above the valence band.", "A learned potential (PET-OMat) gave DFT its first guess, and found no other low minimum by pushing the atoms around this vacancy. From the undistorted crystal, DFT reached the same energy. A further starting structure for DFT had a new bond between two of the vacancy's anions. That gave no clearly lower form."]}, "run_times": {"this_property": ["The learned potential PET-OMat, relaxations of a supercell with a vacancy (59 atoms, 1 defect position): 75 s on 16 vCPUs (Intel Xeon).", "r²SCAN relaxation in a fixed cell, 7 runs (8 k-points): from 16 s (60 atoms, 4 steps) to 36 s (59 atoms, spin-polarised, 5 steps) on 16 vCPUs (AMD EPYC), summing to 2.8 min.", "r²SCAN single point, 8 runs (59 atoms, spin-polarised): from 18 s (8 k-points) to 45 s (3×3×3 k-mesh) on 16 vCPUs (AMD EPYC), summing to 3.5 min.", "r²SCAN single point, 2 runs (4 atoms): 5 s (120 k-points) and 8 s (405 k-points) on 4 vCPUs (AMD EPYC).", "r²SCAN single point, 6 runs (59 atoms, 8 k-points, spin-polarised): 61 s to 13 min each on 16 vCPUs (AMD EPYC), summing to 24 min.", "Together these used 8.5 vCPU-hours.", "Its runs, timed or not, include those on the perfect crystal, but not any shared ones behind its element's energy."]}}